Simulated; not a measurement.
{"formula": "Ca3AsN", "space_group": "Pm-3m", "property": "effective masses", "method": {"name": "r²SCAN without spin–orbit coupling or phonons, as the bare bands' conductivity masses, averaged over each edge's carriers at 300 K", "program": "The DFT code and BoltzTraP2 26.3.1", "known_error": "In our tests against HSE06 with spin–orbit coupling, r²SCAN's mean masses were 8% off for the electrons of 12 semiconductors and 13% off for the holes of nine, which were mostly too light."}, "notes": ["The distance to the next band is the least at one k-point, among the states within 0.1 eV of the edge.", "Spin–orbit coupling splits a degenerate valence top, and in our tests on nine cubic crystals made the holes' density-of-states mass 1.8 times lighter.", "The remaining notes are on the crystal's structure and ground state.", "A real form can lie above another if it is made at high pressure or temperature. DFT can also misrank two forms, as r²SCAN puts rutile above anatase, and hcp Co above bcc."], "structure": {"cell": {"a": 4.738}, "sites": [["Ca", "3c", 0, 0.5, 0.5], ["As", "1a", 0, 0, 0], ["N", "1b", 0.5, 0.5, 0.5]], "relaxed_in": "r²SCAN", "starting_structure": "a calculated one from the Materials Project"}, "values": {"electron_mass_mₑ": 0.37, "electron_density_of_states_mass_mₑ": 0.63, "effective_density_of_conduction_states_at_300_K_per_cm3": 1.3e+19, "conduction_bottom_at": "Γ", "distance_to_the_next_conduction_band_eV": 0.0, "hole_mass_mₑ": 0.41, "hole_density_of_states_mass_mₑ": 0.77, "effective_density_of_valence_states_at_300_K_per_cm3": 1.7e+19, "valence_top_at": "Γ", "distance_to_the_next_valence_band_eV": 0.0}, "ground_state": {"method": "r²SCAN", "program": "dft", "energy_above_hull_meV_per_atom": 6, "magnetic_order": "none"}, "notes_on_the_results": {"notes": ["Two bands meet at the conduction bottom.", "Three bands meet at the valence top.", "The remaining notes are on the crystal's structure and ground state.", "The crystal lies 6 meV per atom above another structure of this formula, a measured one (COD 1005009) in space group Pnma.", "At its size, the gap in r²SCAN is typically 20 to 40% too narrow, by our tests, and can be under half the real one."]}, "run_times": {"this_property": ["r²SCAN single point with band energies, 6 runs (5 atoms, 5×5×5 k-mesh): from 3 s (bands at 28 k-points) to 6 s (bands at 320 k-points) on 4 vCPUs (AMD EPYC), summing to 28 s.", "BoltzTraP2, band interpolation and Boltzmann transport (5 atoms, 5 bands, 132 irreducible k-points): 10 s on 4 vCPUs (AMD EPYC).", "Together these used 2.5 vCPU-minutes."]}}